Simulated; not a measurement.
{"formula": "ZrNi2P2", "space_group": "I4/mmm", "property": "plasma frequency and Fermi velocity", "method": {"name": "r²SCAN", "program": "The DFT code and BoltzTraP2 26.3.1", "known_error": "In our tests on 28 metals, its plasma frequencies missed the measured ones by 13% in the median and were mostly too high, most of all in the magnets Fe and FeSn, at 1.7 and 2.6 times the measured."}, "notes": ["BoltzTraP2 interpolated the bands from 1826 irreducible k-points. The sums over the Fermi surface are at 300 K, without spin–orbit coupling. The plasma frequency is Drude's, unscreened. All electrons are taken to have one mean free path λ, which isn't calculated. Correlations that make electrons heavier are left out.", "The remaining notes are on the crystal's structure and ground state.", "A real form can lie above another if it is made at high pressure or temperature. DFT can also misrank two forms, as r²SCAN puts rutile above anatase, and hcp Co above bcc."], "caution": "The crystal's structure or ground state is in some doubt; see the notes after the results.", "structure": {"cell": {"a": 3.695, "c": 9.447}, "sites": [["Zr", "2a", 0, 0, 0], ["Ni", "4d", 0, 0.5, 0.25], ["P", "4e", 0, 0, 0.3813]], "relaxed_in": "r²SCAN", "starting_structure": "a calculated one from the Materials Project"}, "values": {"plasma_frequency_eV": 3.87, "rms_fermi_velocity_1e5_m_per_s": 4.71, "resistivity_times_mean_free_path_1e-16_ohm_m2": 17.2, "lowest_plasma_frequency_eV": 3.83, "highest_plasma_frequency_eV": 3.89, "resistivity_times_mean_free_path_along_best_axis_1e-16_ohm_m2": 17.0, "resistivity_times_mean_free_path_along_worst_axis_1e-16_ohm_m2": 17.3}, "ground_state": {"method": "r²SCAN", "program": "dft", "energy_above_hull_meV_per_atom": 101, "magnetic_order": "none"}, "notes_on_the_results": {"notes": ["The plasma frequency is 3.89 eV in the ab plane and 3.83 along c, with a root mean square of 3.87.", "The resistivity times λ is 17.3 × 10⁻¹⁶ Ω m² in the ab plane and 17.0 along c, with a harmonic mean of 17.2.", "The remaining notes are on the crystal's structure and ground state.", "Another structure of this formula, one from Alexandria in space group P-3m1, lies 92 meV per atom below the crystal."]}, "run_times": {"this_property": ["r²SCAN single point with band energies, 5 runs (5 atoms, 864 k-points): from 5 s (bands at 108 k-points) to 11 s (bands at 320 k-points) on 4 vCPUs (AMD EPYC), summing to 40 s.", "r²SCAN single point with band energies, 2 runs (5 atoms, 864 k-points): 7 s (bands at 712 k-points) and 9 s (bands at 1,826 k-points) on 16 vCPUs (AMD EPYC).", "BoltzTraP2, band interpolation and Boltzmann transport, 4 runs (5 atoms, 3 bands): from 5 s (108 irreducible k-points) to 25 s (1,826 irreducible k-points) on 4 vCPUs (AMD EPYC), summing to 44 s.", "Together these used 9.9 vCPU-minutes."]}}